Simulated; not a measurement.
{"formula": "SrCaSn2O6", "space_group": "Pmn2_1", "property": "orbital make-up of the electronic states", "method": {"name": "r²SCAN, with Löwdin's projections of the states", "program": "our DFT code", "known_error": "In our tests on 61 crystals, our DFT code and VASP agreed within 0.05 eV on a centre and 1 point on a share nine times in ten, but another choice of orbitals often changes a share by 10 to 60% of itself, and typically moves a centre by 0.1 eV, or by 0.3 for an early metal's d and 0.7 for a metal's p."}, "notes": ["Our DFT code projects the states on free atoms' orbitals, made orthogonal by Löwdin's method, and our own script averages over energy, so counts and shares are approximate.", "A shell's centre is the mean energy of the middle 80% of its filled states, over all its element's atoms, and its marks are the means around their 10% and 90% points. Its count includes its share of the bonds, so a formally empty shell has one too.", "What a shell has below the lowest energy that is counted, as in the 2s bands of N, O and F, is left out, so its count can be short.", "Energies are from the valence-band top, and states are counted down to −12 eV, or −17 for Sn 5s. A shell may have gaps between its marks, so its centre is a mean and needn't be a level. Weight in a distant band can pull a mark far out, and the centre too.", "The shares of the highest filled and the lowest empty state are means over any states that are degenerate with them. Those within 0.3 eV can differ, since a flatter band nearby can outweigh that state.", "The rest of the states lies in shells that aren't named, such as most elements' outer s, or in no orbital, as between the atoms. Most metals' empty p shells aren't projected on, so their neighbours' counts and shares take in part of that weight.", "The empty d shells of Sr and Ca are projected on for the shares, and not for the counts.", "The d shells of Sr and Ca are wide enough to take in part of the neighbours' states, so their weight in the filled states can be too high.", "These states are calculated without spin–orbit coupling, which would split Sn 5p.", "The remaining notes are on the crystal's structure and ground state.", "The gap in r²SCAN is typically 20 to 30% too narrow, by our tests."], "structure": {"cell": {"a": 7.989, "b": 5.718, "c": 5.622}, "sites": [["Sr", "2a", 0, 0.218, 0], ["Ca", "2a", 0, 0.698, 0.4785], ["Sn", "4b", 0.2493, 0.7526, 0.9925], ["O", "2a", 0, 0.2821, 0.5675], ["O", "2a", 0, 0.7719, 0.8938], ["O", "4b", 0.2009, 0.9524, 0.2926], ["O", "4b", 0.2068, 0.4676, 0.2087]], "relaxed_in": "r²SCAN", "starting_structure": "a calculated one from the Open Quantum Materials Database"}, "values": {"filled_shells": {"Sn 5s": {"electrons_per_atom": 0.6, "centre_eV": -6.31, "lower_mark_eV": -9.3, "upper_mark_eV": -3.8}, "Sn 5p": {"electrons_per_atom": 0.9, "centre_eV": -3.47, "lower_mark_eV": -5.3, "upper_mark_eV": -1.8}, "O 2p": {"electrons_per_atom": 5.2, "centre_eV": -1.57, "lower_mark_eV": -4.5, "upper_mark_eV": -0.4}}, "shares_within_0.3_eV_of_the_valence_band_top_percent": {"O 2p": 95, "Sr 4d": 1, "Ca 3d": 1, "the rest": 2}, "shares_within_0.3_eV_of_the_conduction_band_bottom_percent": {"Sn 5s": 41, "O 2p": 23, "Sn 5p": 1, "the rest": 35}, "shares_of_the_highest_filled_state_percent": {"O 2p": 96, "Sr 4d": 1, "Ca 3d": 1, "the rest": 2}, "shares_of_the_lowest_empty_state_percent": {"Sn 5s": 39, "O 2p": 22, "the rest": 38}}, "ground_state": {"method": "r²SCAN", "program": "our DFT code", "energy_above_hull_meV_per_atom": 10, "magnetic_order": "none"}, "run_times": {"this_property": ["Our DFT code, r²SCAN single point with density of states, 2 runs (20 atoms, 100 k-points, 700-point k-mesh for the density of states): 50 to 62 s each on 16 vCPUs (AMD EPYC).", "Of these, the runs added for the analysis of the shells (methods run: r²SCAN) used 17 vCPU-minutes.", "Of these, the runs added for the analysis of the band edges (methods run: r²SCAN) used 13 vCPU-minutes.", "A calculation may also rest on runs that weren't added for it."]}}